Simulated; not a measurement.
{"formula": "Ag2BeSiS4", "space_group": "I-4", "property": "point defect", "of": {"defect": "Be vacancy"}, "method": {"name": "r²SCAN supercell at one k-point, searched from several starting structures in PBEsol, corrected for its size, and set against HSE06's band edges", "program": "VASP 6.6.1, with our DFT code for the band edges and the permittivity, and pydefect 0.10.1 for the correction", "known_error": "This sort of defect wasn't checked systematically, but donors' levels deeper than 0.1 eV were 0.4 eV from measured ones on average, and anion vacancies' 0.6 eV; formation energies were 0.5 eV off for Schottky and Frenkel pairs, nearly all in halides, and a like calculation of neutral oxygen vacancies was 0.8 eV off."}, "notes": ["Charges from +4 to −2 were calculated, in a supercell of 48 atoms whose images lie 10.1 Å apart. There, at one mean-value k-point, away from Γ, VASP relaxed 33 defect structures with PBEsol, and then, with r²SCAN, the best at each charge that the defect held. A relaxation stops, often at its first step in the second functional, once it is predicted to gain under 4 meV more in the first or 8 meV in the second, and that gain is counted. One that runs out of steps may have up to 50 meV left. The size correction (after Kumagai and Oba) uses a static permittivity of 8.1 to 8.6 by axis.", "The remaining notes are on the crystal's structure and ground state.", "r²SCAN puts Cu's and Ag's filled d levels too high, so such a compound's gap is typically 0.6 to 1.1 eV too narrow, and can close."], "caution": "Some of these results are doubtful; see the notes after them.", "values": {"host_band_gap_eV": 3.38, "stable_charges": [2, 1, 0, -2], "further_charges_may_be_stable": true, "transition_levels": [{"charges": "+2/+1", "above_valence_band_eV": 0.07, "below_conduction_band_eV": 3.31}, {"charges": "+1/0", "above_valence_band_eV": 0.51, "below_conduction_band_eV": 2.87}, {"charges": "0/-2", "above_valence_band_eV": null, "below_conduction_band_eV": null}], "formation_energy_with_fermi_level_at_valence_band_top_eV": {"+3": 1.7, "+2": 1.32, "+1": 1.39, "0": 1.89, "-2": 3.34}, "formation_energy_with_fermi_level_in_mid_gap_eV": -0.04, "growth_for_these_energies": {"favours_the_defect": "most", "chemical_potentials_from_elements_at_0_K_eV": {"Be": -2.46}, "in_equilibrium_with": ["elemental S", "solid SiS₂ from the Materials Project", "solid Ag₁₀Si₃S₁₁ from the Materials Project"]}, "opposite_growth": {"chemical_potentials_from_elements_at_0_K_eV": {"Be": -1.87}, "in_equilibrium_with": ["elemental Ag", "solid BeS from the Materials Project", "solid SiS₂ from the Materials Project"], "adds_to_formation_energy_eV": 0.6}, "unpaired_electrons": {"+2": 0, "+1": 1, "0": 0, "-2": 0}}, "structure": {"cell": {"a": 5.63, "c": 9.646}, "sites": [["Ag", "2a", 0, 0, 0], ["Ag", "2c", 0, 0.5, 0.25], ["Be", "2b", 0, 0, 0.5], ["Si", "2d", 0, 0.5, 0.75], ["S", "8g", 0.1858, 0.25, 0.6232]], "relaxed_in": "r²SCAN", "starting_structure": "a calculated one from the Alexandria database"}, "ground_state": {"method": "r²SCAN", "program": "our DFT code", "energy_above_hull_meV_per_atom": 0, "magnetic_order": "none"}, "notes_on_the_results": {"notes": ["Aligned by the mean electrostatic potential, HSE06's valence-band top lies 0.54 eV below r²SCAN's, and its conduction-band bottom 0.16 eV above r²SCAN's, whose gap is 2.68 eV with the supercell's settings. Unless it is said below, a deep level stays put while those edges move, so its depth changes by that edge's shift.", "It isn't clear whether one of its orbitals shifts with a band edge from r²SCAN to HSE06, which leaves its acceptor level (between 0.36 and 0.72 eV above the valence-band top) unsettled.", "At a charge of −2, its 4 nearest S (at first 2.12 Å away) move by under 0.05 Å on average. At a charge of 0, its 4 nearest S (at first 2.12 Å away) move by up to 0.1 Å outwards and 0.4 Å inwards, and two S have formed a bond of 2.16 Å. At a charge of +1, with one unpaired electron and 67% of the atoms' spin on three S and three Ag, its 4 nearest S (at first 2.12 Å away) move by up to 0.1 Å outwards and 0.4 Å inwards, and two S have formed a bond of 2.15 Å. At a charge of +2, one S atom nearby moves 1.7 Å towards the site, and then has 2 S at 2.08 to 2.14 Å.", "At a charge of 0 the defect can capture an electron from the conduction-band bottom, which frees 2.63 eV. Its luminescence isn't settled, since its level (0/−1) turns on whether one of its orbitals moves with a band edge, which is in doubt, so these numbers are only for information. The atoms then move, by 12.6 amu^½ Å in mass-weighted distance, and give 2.22 eV to phonons, so the emission peaks at 0.41 eV. Of that relaxation, 0.08 eV is the correction for the cell's size, mostly for the ions' polarisation beyond it. The motion and its forces are only those within the cell. By the forces that set off that motion, the phonons' mean energy is 30 meV, and so the Huang–Rhys factor is 74. That makes the band 0.61 eV wide at half its height in the cold, and 0.84 eV at 300 K. The two states' parabolas cross 0.02 eV up, which is the classical barrier to capture without light. Any error in HSE06's gap passes into these energies. This capture is at the level (0/−1), 0.75 eV above the valence-band top and 2.63 eV below the conduction-band bottom. That isn't among the levels above, since the state at a charge of −1 misses being stable by 0.03 eV where it comes nearest. In that state, with one unpaired electron, its 4 nearest S (at first 2.12 Å away) move by under 0.05 Å on average.", "At a charge of 0 at least one starting structure didn't settle, or rearranged the whole cell, and is left out. At a charge of 0 or above, the vacancy's holes can bond the anions around it in many ways. So further starting structures brought those anions together, or moved one towards the empty site. The most promising new structures, if any, were also relaxed in r²SCAN, and count where it finds them clearly lower. A still lower one isn't ruled out. That near the valence-band top, and at so high a charge, (+2/+1) may not lie in the gap at all, given the error of the correction for the cell's size.", "These further numbers aren't settled. At a charge of −1 the search for a trapped hole found one that is bound by 1.10 eV, but only 20% of it lies on its leading atom. The distortion that traps the hole costs 0.19 eV, so that its light would peak at 2.09 eV.", "These numbers aren't settled, and are only for information. With the Fermi level at the valence-band top, the formation energy came out at 2.65 eV at a charge of −1. Counted from the valence-band top, the runs put the level (0/−2) at 0.72 eV.", "With the Fermi level at the valence-band top, the formation energy is 2.48 eV at a charge of +4. By these runs that charge is never stable, and in a larger cell the defect may not keep it.", "With the Fermi level less than 1.71 eV below the conduction-band bottom its energy is below zero, so it would form until it had pushed the Fermi level back.", "At a charge of +3, where it isn't stable, the last carriers may be the band's own, which only so small a cell holds near the defect. The level (+2/+1) lies inside r²SCAN's own valence band, and would leave the gap if it moved with that edge to HSE06's. The level (+1/0) lies inside r²SCAN's own valence band, and would leave the gap if it moved with that edge to HSE06's. Only the nearest neighbours are listed, so longer bonds may be left out. HSE06 often makes so wide a gap too narrow, by a few tenths of an eV or, in the widest, by over 2 eV, so levels may lie further from one edge or both than is given, and one just inside the true gap may be missed. The edges' error also passes into the formation energies of charged states, and of those with a shallow or localised carrier."]}, "run_times": {"this_property": ["Our DFT code, r²SCAN single point (8 atoms, 4×4×4 k-mesh): 11 s on 4 vCPUs (AMD EPYC 7R43).", "Our DFT code, HSE06 single point with band energies (8 atoms, 4×4×4 k-mesh, bands at 1 k-point): 13 s on 16 vCPUs (AMD EPYC).", "Our DFT code, r²SCAN single point with band energies (8 atoms, 5×5×5 k-mesh, bands at 4 k-points): 7 s on 4 vCPUs (Intel Xeon 6975P-C).", "Our DFT code, r²SCAN DFPT Γ-point phonons, permittivity and Born charges with their ground state (8 atoms, 5×5×5 k-mesh, further k-points of its own for the field's response): 87 s on 4 vCPUs (Intel Xeon Platinum 8488C).", "pydefect, finite-size charge corrections, 42 runs: 1 to 3 s each on 4 vCPUs, summing to 88 s.", "Its runs, timed or not, include those on the perfect crystal, and any on an element, but not those behind its hull of competing phases."]}}